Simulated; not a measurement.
{"formula": "CaAg5Sn2", "space_group": "Immm", "property": "relaxed structure and formation energy", "method": {"name": "r²SCAN", "program": "dft", "known_error": "On alloys and other crystals with few anions or none in our tests, it missed measured formation enthalpies by 0.05 eV per atom and volumes by 1.5% on average. Its competing phases and elements may have used any of our builds. Put on one zero, their energies agreed within 0.13 meV per atom in nine of ten, but about one magnetic run in fifty ended in another state."}, "notes": ["A learned potential took the relaxation's first steps, and DFT finished it. No distortion of lower symmetry was looked for, except any that an order of spins or orbitals brings, so the crystal may be unstable against one.", "The values with spin–orbit coupling rest on a further run, with no atom moved. All the others leave it out.", "The hull is built from a list of measured and predicted phases of these elements, in the same method. Most of those were relaxed by a learned potential and then loosely by DFT, which in a few left the potential's cell as it was.", "In our tests the cohesive energies of 22 transition metals missed by 0.4 eV per atom on average, and a compound carries its elements' errors in proportion.", "The states at the Fermi level are averaged over about 0.1 eV.", "A label such as Ag1 counts that element's sites, in the structure's order.", "The formation energy is relative to fcc Ca, fcc Ag and grey Sn.", "Our list of phases has no other structure of this formula, so none was compared.", "r²SCAN puts grey tin, the reference for Sn, about 0.1 eV per atom too far below white tin, the metal (against the real difference in Mehl et al., arXiv:2010.07168). So a metal's formation energy can be about 0.1 eV too high for each Sn atom, as our fit to measured intermetallics also finds, with a wide scatter. That changes its energy above the hull only where elemental Sn is a competing phase."], "structure": {"cell": {"a": 4.305, "b": 7.816, "c": 10.553}, "sites": [["Ca", "2a", 0, 0, 0], ["Ag", "2d", 0.5, 0, 0.5], ["Ag", "8l", 0, 0.1812, 0.3653], ["Sn", "4j", 0.5, 0, 0.2375]], "relaxed_in": "r²SCAN", "before_relaxation": {"source": "a calculated one from the Alexandria database", "space_group": "Immm", "cell": {"a": 4.229, "b": 7.876, "c": 10.886}, "sites": [["Ca", "2a", 0, 0, 0], ["Ag", "2d", 0.5, 0, 0.5], ["Ag", "8l", 0, 0.1851, 0.368], ["Sn", "4j", 0.5, 0, 0.2395]]}}, "values": {"formation_energy_eV_per_atom": -0.113, "energy_above_hull_meV_per_atom": 99, "cohesive_energy_eV_per_atom": 2.98, "band_gap_eV": 0.0, "states_at_fermi_level_per_eV_per_atom": 0.37, "unenhanced_sommerfeld_coefficient_mJ_per_K2_per_mol_of_atoms": 0.86, "density_g_per_cm3": 7.64, "volume_Å3_per_atom": 22.19, "magnetic_order": "none", "formation_energy_with_spin_orbit_eV_per_atom": -0.113, "band_gap_with_spin_orbit_eV": 0.0, "states_at_fermi_level_with_spin_orbit_per_eV_per_atom": 0.37, "dimensions_of_bonding": 3, "is_polar": false, "nearest_neighbours_Å": {"Ag–Sn": 2.72, "Ca–Sn": 3.3}, "neighbours": {"Ca": "4 Sn at 3.30 Å and 10 Ag (8 at 3.59 and 2 at 3.91 Å)", "Ag1": "2 Sn at 2.77 Å, 8 Ag at 2.94 Å and 2 Ca at 3.91 Å", "Ag2": "3 Sn (1 at 2.72 and 2 at 2.91 Å), 6 Ag (4 at 2.83 to 2.94 and 2 at 3.42 Å) and 2 Ca at 3.59 Å", "Sn": "7 Ag (2 at 2.72, 1 at 2.77 and 4 at 2.91 Å) and 2 Ca at 3.30 Å"}, "lowest_mixture_of_other_formulas": [{"formula": "Ag", "share_of_atoms": 0.5}, {"formula": "CaAgSn", "space_group": "P-6m2", "share_of_atoms": 0.375, "formation_energy_eV_per_atom": -0.564, "structure_is_by_analogy": true}, {"formula": "Sn", "share_of_atoms": 0.125}], "energy_above_that_mixture_meV_per_atom": 99}, "notes_on_the_results": {"notes": ["No lower state came from starting with parallel spins."]}, "run_times": {"relaxation_and_ground_state": ["The learned potential PET-MAD, first guess at the structure, which DFT may not use (8 atoms): 24 s on 4 vCPUs (Intel Xeon).", "r²SCAN single point, 5 runs (8 atoms): from 7 s (72 k-points, spin-polarised) to 18 s (540 k-points) on 4 vCPUs (AMD EPYC), summing to 60 s.", "r²SCAN relaxation (8 atoms, 288 k-points, 5 steps): 10 s on 16 vCPUs (AMD EPYC).", "r²SCAN single point with band energies (8 atoms, 288 k-points, bands at 228 k-points): 16 s on 16 vCPUs (AMD EPYC).", "r²SCAN single point with density of states (8 atoms, 135 k-points, 1,080-point k-mesh for the density of states): 8 s on 16 vCPUs (AMD EPYC).", "r²SCAN+SOC single point with density of states (8 atoms, 135 k-points, 1,080-point k-mesh for the density of states): 29 s on 16 vCPUs (AMD EPYC).", "Together these used 22 vCPU-minutes."]}}